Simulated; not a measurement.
{"formula": "C9H6CoN8O2", "space_group": "C2", "property": "electric field gradients and quadrupole couplings", "method": {"name": "r²SCAN+rVV10", "program": "dft", "known_error": "In our tests on 74 crystals, none a known magnet or with a U, 83 quadrupole couplings lay typically 10% from the measured ones, but small ones can be far off, and in four salts with nearly degenerate d orbitals Fe's Mössbauer splittings were mostly 1.6 to 3 times too large."}, "notes": ["The gradients are for atoms at rest. Vzz is the tensor's principal value of largest size. A coupling is the size of eQVzz/h, for the isotope's tabulated quadrupole moment Q (Stone, IAEA, INDC(NDS)-0833, 2021). A site's number counts its element's sites in the structure's order.", "The gradients are those of the magnetic state, whose order, uneven filling of the orbitals or slight distortion can give a site a gradient or an asymmetry that the structure's symmetry forbids. Where it makes a site's atoms differ, the largest is given. An NQR line leaves out the hyperfine field of that order, which would split it.", "Our tests had no ²H, and no ¹⁴N in a molecule. Where water or a CH₃, NH₃ or NH₄ group turns, a measured coupling is an average, and can be far smaller.", "The remaining notes are on the crystal's structure and ground state.", "Without a U, the gap in r²SCAN+rVV10 of a compound with moments on an open d shell can be several times too narrow.", "r²SCAN+rVV10 can choose the wrong magnetic order, or give one to a crystal that really has none."], "caution": "Some of these results are doubtful; see the notes after them.", "values": {"sites": {"Co1": {"Vzz_1e21_V_per_m2": -13.2, "asymmetry": 0.99, "isotope": "59Co", "quadrupole_coupling_size_MHz": 134, "highest_NQR_line_MHz": 25.6}, "Co2": {"Vzz_1e21_V_per_m2": -10.9, "asymmetry": 0.32, "Vzz_axis": "along b", "isotope": "59Co", "quadrupole_coupling_size_MHz": 111, "highest_NQR_line_MHz": 23.5}, "C1": {"Vzz_1e21_V_per_m2": -2.36, "asymmetry": 0.03}, "C2": {"Vzz_1e21_V_per_m2": -2.39, "asymmetry": 0.06}, "C3": {"Vzz_1e21_V_per_m2": -2.62, "asymmetry": 0.09}, "C4": {"Vzz_1e21_V_per_m2": -2.73, "asymmetry": 0.06}, "C5": {"Vzz_1e21_V_per_m2": -2.97, "asymmetry": 0.22}, "C6": {"Vzz_1e21_V_per_m2": -2.84, "asymmetry": 0.2}, "C7": {"Vzz_1e21_V_per_m2": -2.8, "asymmetry": 0.18}, "C8": {"Vzz_1e21_V_per_m2": -2.99, "asymmetry": 0.09}, "C9": {"Vzz_1e21_V_per_m2": 1.42, "asymmetry": 0.28}, "O1": {"Vzz_1e21_V_per_m2": 26.0, "asymmetry": 0.49, "isotope": "17O", "quadrupole_coupling_size_MHz": 16.1, "highest_NQR_line_MHz": 4.63}, "O2": {"Vzz_1e21_V_per_m2": 24.5, "asymmetry": 0.67, "isotope": "17O", "quadrupole_coupling_size_MHz": 15.2, "highest_NQR_line_MHz": 4.24}, "N1": {"Vzz_1e21_V_per_m2": 7.95, "asymmetry": 0.66, "isotope": "14N", "quadrupole_coupling_size_MHz": 3.93, "highest_NQR_line_MHz": 3.6}, "N2": {"Vzz_1e21_V_per_m2": 7.96, "asymmetry": 0.72, "isotope": "14N", "quadrupole_coupling_size_MHz": 3.94, "highest_NQR_line_MHz": 3.66}, "N3": {"Vzz_1e21_V_per_m2": -3.23, "asymmetry": 0.96, "isotope": "14N", "quadrupole_coupling_size_MHz": 1.6, "highest_NQR_line_MHz": 1.58}, "N4": {"Vzz_1e21_V_per_m2": -3.12, "asymmetry": 0.95, "isotope": "14N", "quadrupole_coupling_size_MHz": 1.54, "highest_NQR_line_MHz": 1.52}, "N5": {"Vzz_1e21_V_per_m2": -2.54, "asymmetry": 0.79, "isotope": "14N", "quadrupole_coupling_size_MHz": 1.26, "highest_NQR_line_MHz": 1.19}, "N6": {"Vzz_1e21_V_per_m2": -2.61, "asymmetry": 0.8, "isotope": "14N", "quadrupole_coupling_size_MHz": 1.29, "highest_NQR_line_MHz": 1.22}, "N7": {"Vzz_1e21_V_per_m2": 7.88, "asymmetry": 0.28, "isotope": "14N", "quadrupole_coupling_size_MHz": 3.9, "highest_NQR_line_MHz": 3.2}, "N8": {"Vzz_1e21_V_per_m2": 4.55, "asymmetry": 0.45, "isotope": "14N", "quadrupole_coupling_size_MHz": 2.25, "highest_NQR_line_MHz": 1.94}, "N9": {"Vzz_1e21_V_per_m2": 3.17, "asymmetry": 0.12, "isotope": "14N", "quadrupole_coupling_size_MHz": 1.57, "highest_NQR_line_MHz": 1.22}, "H1": {"Vzz_1e21_V_per_m2": 2.62, "asymmetry": 0.1, "isotope": "2H", "quadrupole_coupling_size_MHz": 0.181, "highest_NQR_line_MHz": 0.14}, "H2": {"Vzz_1e21_V_per_m2": 2.8, "asymmetry": 0.09, "isotope": "2H", "quadrupole_coupling_size_MHz": 0.193, "highest_NQR_line_MHz": 0.149}, "H3": {"Vzz_1e21_V_per_m2": 2.69, "asymmetry": 0.03, "isotope": "2H", "quadrupole_coupling_size_MHz": 0.186, "highest_NQR_line_MHz": 0.141}, "H4": {"Vzz_1e21_V_per_m2": 2.73, "asymmetry": 0.02, "isotope": "2H", "quadrupole_coupling_size_MHz": 0.189, "highest_NQR_line_MHz": 0.142}, "H5": {"Vzz_1e21_V_per_m2": 2.81, "asymmetry": 0.05, "isotope": "2H", "quadrupole_coupling_size_MHz": 0.194, "highest_NQR_line_MHz": 0.148}, "H6": {"Vzz_1e21_V_per_m2": 2.57, "asymmetry": 0.09, "isotope": "2H", "quadrupole_coupling_size_MHz": 0.178, "highest_NQR_line_MHz": 0.137}}}, "structure": {"cell": {"a": 15.966, "b": 9.404, "c": 7.512, "beta": 106.04}, "sites": [["Co", "2a", 0, 0.0036, 0], ["Co", "2b", 0, 0.505, 0.5], ["C", "4c", 0.0025, 0.703, 0.1537], ["C", "4c", 0.0029, 0.3048, 0.1542], ["C", "4c", 0.106, 0.973, 0.7079], ["C", "4c", 0.1114, 0.9734, 0.4048], ["C", "4c", 0.1942, 0.3623, 0.8293], ["C", "4c", 0.2079, 0.3152, 0.5337], ["C", "4c", 0.2435, 0.2454, 0.9002], ["C", "4c", 0.2411, 0.7, 0.398], ["C", "4c", 0.2382, 0.7052, 0.9034], ["O", "4c", 0.1315, 0.5119, 0.5871], ["O", "4c", 0.1792, 0.5513, 0.1555], ["N", "2a", 0, 0.2383, 0], ["N", "2a", 0, 0.7703, 0], ["N", "4c", 0.0044, 0.6573, 0.2989], ["N", "4c", 0.005, 0.3505, 0.2996], ["N", "4c", 0.087, 0.0023, 0.843], ["N", "4c", 0.0977, 0.0034, 0.2479], ["N", "4c", 0.1351, 0.931, 0.5736], ["N", "4c", 0.1764, 0.3966, 0.6485], ["N", "4c", 0.2241, 0.6624, 0.2162], ["H", "4c", 0.1696, 0.4335, 0.916], ["H", "4c", 0.1923, 0.3506, 0.3916], ["H", "4c", 0.2227, 0.1124, 0.1104], ["H", "4c", 0.1697, 0.6787, 0.8437], ["H", "4c", 0.2557, 0.7936, 0.8275], ["H", "4c", 0.21, 0.6348, 0.4803]], "relaxed_in": "r²SCAN+rVV10", "starting_structure": "a measured one from the Crystallography Open Database"}, "ground_state": {"method": "r²SCAN+rVV10", "program": "dft", "energy_above_hull_meV_per_atom": 402, "magnetic_order": "antiferromagnetic", "kind_of_order_is_decided_in_this_method": false}, "notes_on_the_results": {"notes": ["By Löwdin's projections, Co1's d orbitals hold 7.25 electrons, and dxy + dx²−y² − (dxz + dyz)/2 − dz² is −0.42, with z along the axis of Vzz; Co2's d orbitals hold 7.22 electrons, and dxy + dx²−y² − (dxz + dyz)/2 − dz² is −0.45, with z along the axis of Vzz. These counts move charge from anions to cations, so they compare only between sites with like neighbours, and to about 0.03 electron. A positive imbalance makes Vzz more positive, but uneven p orbitals, which aren't counted, often outweigh it.", "Where the asymmetry is near 1, Vzz's sign and axis say little.", "The remaining notes are on the crystal's structure and ground state.", "Its volume ends 5% smaller than in the measured structure from which it began. The calculation leaves out thermal and zero-point expansion.", "In its magnetic order, a distortion shifts atoms by up to 0.03 Å, which is averaged out in the structure that is given."]}, "run_times": {"this_property": ["r²SCAN+rVV10 single point with electric field gradients (104 atoms, 40 k-points, spin-polarised): 19 min on 16 vCPUs (AMD EPYC).", "r²SCAN+rVV10 single point (104 atoms, 40 k-points, spin-polarised): 18 min on 16 vCPUs (AMD EPYC).", "Together these used 10 vCPU-hours."]}}